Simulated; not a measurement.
{"formula": "PbIn2PuO8", "space_group": "Cmmm", "property": "refractive index and optical absorption", "method": {"name": "r²SCAN by independent particles, moved to HSE06's gap, without excitons, local fields, phonons or spin–orbit coupling", "program": "dft", "known_error": "We have no test on magnets, and in our tests on 54 other crystals with direct gaps over 1.2 eV, it missed the refractive index measured below the gap by 3% on average."}, "notes": ["Spin–orbit coupling, which is left out, splits a partly filled f shell, and may change the gap and this spectrum markedly.", "The onsets share the error of HSE06's gap. We have no test on such magnets, and in our tests on four magnetic dioxides of actinides HSE06 missed the measured gap by 0.3 eV on average.", "The remaining notes are on the crystal's structure and ground state.", "A partly filled 5f shell has several states in r²SCAN, and a calculation can end in one that is up to 0.1 eV per atom above the lowest, with another gap and another ranking of the magnetic orders.", "r²SCAN puts the filled 5f levels of plutonium too high and the empty ones too low, so the real gap may be much wider than r²SCAN's, as it was by 1.5 to 2 eV in our tests of three dioxides.", "r²SCAN can choose the wrong magnetic order, or give one to a crystal that really has none."], "caution": "Some of these results are doubtful; see the notes after them.", "structure": {"cell": {"a": 6.817, "b": 7.044, "c": 6.765}, "sites": [["Pb", "2a", 0, 0, 0], ["In", "4l", 0, 0.5, 0.2486], ["Pu", "2d", 0, 0, 0.5], ["O", "4g", 0.305, 0, 0], ["O", "4h", 0.3002, 0, 0.5], ["O", "8n", 0, 0.192, 0.2658]], "relaxed_in": "r²SCAN", "starting_structure": "a calculated one from the Alexandria database"}, "values": {"refractive_index_at_long_wavelengths": 2.27, "electronic_permittivity": 5.16, "refractive_index_at_589_nm": 2.45, "refractive_index_at_589_nm_by_polarisation": {"along a": 2.51, "along b": 2.2, "along c": 2.62}, "birefringence_at_long_wavelengths": 0.27, "birefringence_at_589_nm": 0.419, "abbe_number": null, "onset_of_direct_absorption_at_1_per_μm_eV": 2.24, "onset_above_band_gap_eV": 0.34, "onset_of_direct_absorption_at_10_per_μm_eV": 3.24, "direct_absorption_at_589_nm_per_μm": 0.31, "efficiency_of_an_ideal_solar_cell_0.5_μm_thick_by_direct_absorption_percent": 14.3}, "ground_state": {"method": "r²SCAN", "program": "dft", "energy_above_hull_meV_per_atom": 70, "magnetic_order": "antiferromagnetic"}, "notes_on_the_results": {"notes": ["Every transition is moved up by 1.41 eV, which makes the least direct gap 2.04 eV, as in HSE06. The band gap in HSE06 is 1.90 eV, and without phonons nothing is absorbed between the two.", "The transition across r²SCAN's least direct gap is forbidden or nearly so: its Kane energy 2|p|²/m is under 0.01 eV. The first transition at that point whose mean Kane energy is 1 eV or more lies 2.45 eV higher.", "Some polarisation reaches 1 per μm at 2.14 eV, and at 3.22 eV all of them do, a spread of 1.08 eV. By axis, it is first reached at 2.37 eV along a, 3.21 eV along b and 2.14 eV along c. In between, the strongest absorption falls back to 1.1 per μm, at 2.92 eV.", "Up to 9 eV, the mean ε₂, smoothed by 0.1 eV, has 6 peaks, of which the lowest in energy and the most prominent are 0.42 at 2.5 eV, 5.0 at 4.8 eV, 5.3 at 5.7 eV and 5.6 at 6.3 eV.", "Light of 589 nm lies above the direct gap, so the index there is the real part of a complex one, which we haven't tested and which can change fast with the wavelength. The mean index rises by 0.0834 from 656 to 486 nm, for an Abbe number of 17.4, which doesn't count, since the crystal absorbs at or near those wavelengths.", "Sunlight (AM1.5G) offers 16.9 mA/cm² above the band gap of 1.90 eV, of which a film 500 nm thick on a mirror, with no reflection at its front, absorbs 9.8 by direct transitions. With only the radiative loss of a perfect absorber with that gap, a film's efficiency would be 14.3%. That is as uncertain as the absorption near the edge.", "The shift exceeds the gap that it corrects, so the strength of the absorption near the edge is uncertain. Where that absorption is strong, the index is uncertain too, even at long wavelengths. In a magnet one shift for all transitions is crude, and those within an ion's own shell, which colour many such crystals, are missing. With Pb and Pu, spin–orbit coupling could lower the edge by anything from almost nothing to about 1.2 eV, and no value from this spectrum is corrected for that. If p, d or f levels of Pb and Pu form a band edge, spin–orbit coupling mixes them, which can brighten a weak or forbidden transition, though not one that parity forbids, and can shrink the spread between polarisations. r²SCAN misplaces the f levels of Pu, so the transitions from or to them are unreliable.", "The order of its spins splits polarisations that the given structure makes alike, so the spread of the onsets is unsure, and the birefringence may owe something to that order.", "The remaining notes are on the crystal's structure and ground state.", "The ground state's moments on plutonium are the spins alone, without the orbital moments that spin–orbit coupling brings. The real moments on plutonium, and their order, may be quite different, or they may vanish."]}, "run_times": {"this_property": ["HSE06 single point with band energies, 2 runs (24 atoms, 30 k-points, bands at 8 k-points, spin-polarised): 11 to 13 min each on 16 vCPUs (Intel Xeon).", "PBEsol+U single point, 2 runs (24 atoms, 12 k-points, spin-polarised): 16 to 25 s each on 4 vCPUs (Intel Xeon).", "PBEsol+U search for the lowest filling of the orbitals (24 atoms, 12 k-points, spin-polarised, light settings): 3.4 min on 4 vCPUs (Intel Xeon).", "r²SCAN single point with independent-particle optics, with its SCF unconverged (24 atoms, 288 k-points, 95 empty bands, spin-polarised): 5.1 min on 16 vCPUs (Intel Xeon).", "r²SCAN single point with independent-particle optics (24 atoms, 288 k-points, 95 empty bands, k·p interpolation between the k-points, spin-polarised): 18 min on 32 vCPUs (AMD EPYC).", "r²SCAN single point with independent-particle optics (24 atoms, 288 k-points, 1 k-point for the optics, 55 empty bands, spin-polarised): 15 min on 16 vCPUs (Intel Xeon).", "Together these used 21 vCPU-hours."]}}